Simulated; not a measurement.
{"formula": "YAsSe", "space_group": "P4/nmm", "property": "electric field gradients and quadrupole couplings", "method": {"name": "r²SCAN", "program": "dft", "known_error": "In our tests on 74 crystals, 83 quadrupole couplings of various elements lay typically 10% from the measured ones, and within 25% four times in five, though small ones can be far off."}, "notes": ["The gradients are for atoms at rest. Vzz is the tensor's principal value of largest size. A coupling is the size of eQVzz/h, for the isotope's tabulated quadrupole moment Q (Stone, IAEA, INDC(NDS)-0833, 2021)."], "caution": "Some of these results are doubtful; see the notes after them.", "values": {"sites": {"Y": {"Vzz_1e21_V_per_m2": 2.54, "asymmetry": 0.0}, "As": {"Vzz_1e21_V_per_m2": -34.1, "asymmetry": 0.0, "Vzz_axis": "along c", "isotope": "75As", "quadrupole_coupling_size_MHz": 256, "highest_NQR_line_MHz": 128}, "Se": {"Vzz_1e21_V_per_m2": -3.89, "asymmetry": 0.0}}}, "structure": {"origin_choice": 2, "cell": {"a": 3.901, "c": 8.783}, "sites": [["Y", "2c", 0.25, 0.25, 0.2783], ["As", "2a", 0.75, 0.25, 0], ["Se", "2c", 0.25, 0.25, 0.6252]], "relaxed_in": "r²SCAN", "starting_structure": "a calculated one from the Alexandria database"}, "ground_state": {"method": "r²SCAN", "program": "dft", "energy_above_hull_meV_per_atom": 22, "magnetic_order": "none"}, "notes_on_the_results": {"notes": ["By Löwdin's projections, As's p orbital along the axis of Vzz holds 1.48 electrons, and the two across it 0.99 each on average. These counts move charge from anions to cations, so they compare only between sites with like neighbours, and to about 0.03 electron. In our tests such counts followed large changes of a gradient, but not always those of about 10%.", "At Y and Se, a coarser mesh of k-points may change the gradient by up to a quarter, or by 0.04 × 10²¹ V/m² where it is small.", "The remaining notes are on the crystal's structure and ground state.", "The crystal lies 22 meV per atom above another structure of this formula, one from the Materials Project in space group Pnma."]}, "run_times": {"this_property": ["r²SCAN single point with electric field gradients (6 atoms, 2,904 k-points): 12 s on 16 vCPUs (Intel Xeon).", "r²SCAN single point with electric field gradients (6 atoms, 1,280 k-points): 13 s on 4 vCPUs (AMD EPYC).", "r²SCAN single point (6 atoms, 648 k-points): 15 s on 4 vCPUs (AMD EPYC).", "Together these used 5.1 vCPU-minutes."]}}